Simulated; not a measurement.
{"formula": "Li2BiIrO6", "space_group": "R3", "property": "magnetocrystalline anisotropy and orbital moments", "method": {"name": "r²SCAN with spin–orbit coupling, in the projected form, by second variation", "program": "dft", "known_error": "Our tests hardly cover such a crystal, and so don't give its error. r²SCAN has no unique form for spins that can tilt. On 60 random magnets with small cells, in the DFT code but with older PAW data and coarser k-meshes, the spin–orbit part in its multicollinear form, which we trust less, differed from the projected form's by a median of 21%, and had the other sign for 6. In the projected form, second variation came within 10% of self-consistent runs for 56 of the 58 of those that had both."}, "notes": ["The anisotropy field is 2K/M, the magnetic hardness is √(K/μ₀M²), and the bound on the energy product is for a coercivity as large as that field.", "With so heavy an element, second variation can be a third off a self-consistent result.", "With 4d and 5d ions we have set three insulators against measurements, whose sizes are uncertain by a factor of two or three. For SrRu₂O₆ and NaOsO₃ r²SCAN gave the measured easy axis, but a smaller size, by up to about five times, or fifteen with canting left out. For (NH₄)₂ReF₆, with rubidium standing in for its ammonium, it gave about twice the size that a powder's susceptibility suggests, and the other sign.", "The anisotropy is for 0 K, and includes the dipolar energy. We haven't tested the orbital moments against measurements.", "An element's sites are numbered as they come in the structure.", "The remaining notes are on the crystal's structure and ground state.", "The magnetic orders were compared without spin–orbit coupling, which is strong on Ir, and can change which is lowest.", "r²SCAN can choose the wrong magnetic order, or give one to a crystal that really has none."], "caution": "The crystal's structure or ground state is in some doubt; see the notes after the results.", "structure": {"cell": {"a": 5.206, "c": 13.912}, "sites": [["Li", "3a", 0, 0, 0], ["Li", "3a", 0, 0, 0.498], ["Bi", "3a", 0, 0, 0.2147], ["Ir", "3a", 0, 0, 0.7057], ["O", "9b", 0.0183, 0.3244, 0.7753], ["O", "9b", 0.0165, 0.7185, 0.616]], "relaxed_in": "r²SCAN", "starting_structure": "a calculated one from the Alexandria database"}, "values": {"anisotropy_constant_MJ_per_m3": 19.3, "anisotropy_energy_meV_per_magnetic_atom": 13, "easy_axis": "c", "direction_is_clear_of_the_known_error": null, "anisotropy_field_T": 230, "magnetic_hardness_parameter": 23.01, "bound_on_the_energy_product_kJ_per_m3": 9, "spin_magnetisation_T": 0.21, "orbital_moments_μB": {"spins along c": {"Ir": 0.067, "O1": 0.016, "O2": 0.003}, "spins along a": {"Ir": 0.027, "O1": 0.011, "O2": 0.009}}}, "ground_state": {"method": "r²SCAN", "program": "dft", "energy_above_hull_meV_per_atom": 43, "magnetic_order": "ferromagnetic"}, "notes_on_the_results": {"notes": ["These values may be far off, even in sign, since it is an insulator whose Ir has a d orbital of the minority spin that is 60% full.", "Spin–orbit coupling is added to the collinear state by second variation. In r²SCAN the spin moments within atomic spheres are Ir 0.87, O1 0.17, O2 0.05 μB. Without spin–orbit coupling, and on a rough k-mesh, the gap is about 0.2 eV.", "The easy axis comes out as c. Spins at right angles to it, along a, cost 13.12 meV per magnetic atom more, so K = 19.32 MJ/m³, to within about 0.32 from the k-points and their smearing.", "In meV per magnetic atom, the energy along a less that along c is made of +13.13 from spin–orbit coupling in second variation and +0.00 from the dipolar fields between the atoms (without a sample's shape). Half the change in each element's spin–orbit energy is Li +0.00, Bi −0.08, Ir +13.38, O +0.01. That splits what two elements cause together equally between them, and would add up to the first part if second order were exact.", "Orbital moments are means over a site's atoms, projected on orthogonalised (Löwdin) atomic orbitals, in second variation, and positive where parallel to the atom's spin.", "The dipolar part is summed over the spin density of the run without spin–orbit coupling. It leaves out each atom's field on itself, taking an atom to be all the points that lie nearest to it.", "In its projected form, r²SCAN sees the spin density only along the direction that is being tested, so a tilt of the spins away from that direction has no exchange field.", "The finest k-mesh has 3,375 points, with a smearing of 0.05 eV. The directions are compared by their free energies at that smearing. The PAW data and the cutoff, of 627 eV, are the defaults of the DFT code.", "The remaining notes are on the crystal's structure and ground state.", "Without a U, the gap in r²SCAN of a compound with moments on an open d shell can be several times too narrow."]}, "run_times": {"this_property": ["r²SCAN single point (10 atoms, 5×5×5 k-mesh, spin-polarised): 10 s on 4 vCPUs (Intel Xeon).", "NumPy and SciPy, dipolar sum over the spin density: 4 s on 4 vCPUs (Intel Xeon).", "r²SCAN single point with force-theorem magnetic anisotropy, continued from the converged state, 2 runs (10 atoms, 5×5×5 k-mesh, spin-polarised): 78 s (10×10×10 k-mesh for the non-self-consistent bands) and 3.3 min (15×15×15 k-mesh for the non-self-consistent bands) on 4 vCPUs (Intel Xeon).", "Together these used 19 vCPU-minutes."]}}